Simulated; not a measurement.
{"formula": "Ca2IrSi3", "space_group": "Fmmm", "property": "orbital make-up of the electronic states", "method": {"name": "r²SCAN, with Löwdin's projections of the states", "program": "our DFT code", "known_error": "In our tests on 61 crystals, our DFT code and VASP agreed within 0.05 eV on a centre and 1 point on a share nine times in ten, but another choice of orbitals often changes a share by 10 to 60% of itself, and typically moves a centre by 0.1 eV, or by 0.3 for an early metal's d and 0.7 for a metal's p."}, "notes": ["Our DFT code projects the states on free atoms' orbitals, made orthogonal by Löwdin's method, and our own script averages over energy, so counts and shares are approximate.", "A shell's centre is the mean energy of the middle 80% of its filled states, over all its element's atoms, and its marks are the means around their 10% and 90% points. Its count includes its share of the bonds, so a formally empty shell has one too.", "Energies are from the Fermi level, and states are counted down to −12 eV, or −17 for Si 3p. A shell may have gaps between its marks, so its centre is a mean and needn't be a level. Weight in a distant band can pull a mark far out, and the centre too.", "Densities of states are of both spins, and are converged to about 5%, except beside narrow peaks and in dips. Those at the Fermi level are averaged over about 0.1 eV, so beside a steep edge they take in its tail.", "The rest of the states lies in shells that aren't named, such as most elements' outer s, or in no orbital, as between the atoms. Most metals' empty p shells aren't projected on, so their neighbours' counts and shares take in part of that weight.", "The empty d shell of Ca is projected on for the shares, and not for the counts.", "The d shell of Ca is wide enough to take in part of the neighbours' states, so its weight at the Fermi level can be too high.", "These states are calculated without spin–orbit coupling, which would split Ir 5d."], "structure": {"cell": {"a": 8.12, "b": 8.768, "c": 14.058}, "sites": [["Ca", "8f", 0.25, 0.25, 0.25], ["Ca", "8h", 0, 0.2424, 0], ["Ir", "8i", 0, 0, 0.1662], ["Si", "8i", 0, 0, 0.3299], ["Si", "16n", 0.2467, 0, 0.0848]], "relaxed_in": "r²SCAN", "starting_structure": "a calculated one from the Alexandria database"}, "values": {"filled_shells": {"Ir 5d": {"electrons_per_atom": 8.4, "centre_eV": -2.49, "lower_mark_eV": -4.5, "upper_mark_eV": -0.8}, "Si 3p": {"electrons_per_atom": 3.2, "centre_eV": -3.06, "lower_mark_eV": -6.8, "upper_mark_eV": -0.6}}, "states_at_the_fermi_level_per_eV_per_atom": 0.47, "mean_states_per_eV_per_atom_in_ranges_from_the_fermi_level": {"−1.5 to 0 eV": 0.6, "−0.3 to 0 eV": 0.49, "0 to 0.3 eV": 0.42, "0 to 1.5 eV": 0.3}, "shares_at_the_fermi_level_percent": {"Si 3p": 47, "Ir 5d": 21, "Ca 3d": 19, "the rest": 13}, "states_at_the_fermi_level_per_eV_per_atom_of_its_element": {"Ca 3d": 0.27, "Ir 5d": 0.59, "Si 3p": 0.44}}, "ground_state": {"method": "r²SCAN", "program": "our DFT code", "energy_above_hull_meV_per_atom": 76, "magnetic_order": "none"}, "notes_on_the_results": {"notes": ["Within 1.5 eV of the Fermi level the density of states, per eV and atom and averaged over about 0.1 eV, is highest (0.73) at −0.90 eV. It stays above half of that from −2.12 to +0.42 eV, which reaches beyond those 1.5 eV. Within 1.5 eV of the Fermi level it is lowest (0.13) at +1.05 eV."]}, "run_times": {"this_property": ["Our DFT code, r²SCAN single point with density of states, 2 runs (12 atoms, 7×7×7 k-mesh, 12×12×12 k-mesh for the density of states): 30 to 39 s each on 16 vCPUs (AMD EPYC).", "Of these, the runs added for the analysis of the shells (methods run: r²SCAN) used 8.0 vCPU-minutes.", "Of these, the runs added for the analysis of the Fermi level (methods run: r²SCAN) used 10 vCPU-minutes.", "A calculation may also rest on runs that weren't added for it."]}}